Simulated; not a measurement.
{"material": "Ni₃Ge on AlGaN₂(10-10)", "family": "contacts to nitride semiconductors", "design": {"semiconductor": "AlGaN2", "face": "(10-10)", "contact": "Ni3Ge"}, "name": "Ni₃Ge on AlGaN₂(10-10)", "semiconductor": "AlGaN2", "semiconductor_face": "(10-10)", "contact": "Ni3Ge", "contact_structure": "Cu₃Au type", "contact_space_group": "Pm-3m", "spin": "none, so any magnetic order is left out", "terminating_element": null, "segregated_element": null, "method": "Periodic cells of alternating semiconductor and contact, each with two interfaces and its own orientation of the contact, which takes the strain. The learned potential PET-MAD chose each cell's endings and arrangement. Our DFT code then relaxed all but the semiconductor's middle in r²SCAN (PAW, 480 eV). A barrier joins r²SCAN's Fermi level to the bulk's HSE06 band edges through the electrostatic potential in that middle, with spin–orbit coupling in the valence edge. It is the named face's, and the interface energy is the mean of that face's and the opposite one's. The interface energy is against the bulk semiconductor and the strained contact, whose strain energy is the learned potential's, at the chemical potentials given, which are in the middle of any range that is left free, and against the pure element for any added atoms. That with no reservoir has each cell at the potentials that favour it least, of those that the two crystals allow with the difference between the two mixed elements held as given. A relaxation has settled once its forces are under 0.12 eV/Å and the next step promises under 0.03 eV, or once they are under 0.35 eV/Å and two steps have gained under 0.03 eV.", "check_against_measurements": {"summary": "This method failed its comparison with measurements on such contacts. Against published electron barriers of 13 contacts on GaN and AlN, it was 1.16 eV off (root mean square), though studies of n-type and p-type layers differ by more than that among themselves. Within one study, the difference between two contacts was 1.00 eV off, which is worse than the 0.42 eV of predicting none. AlGaN₂, BN, most compounds and interface energies are unchecked. That comparison came before the search was made to favour stoichiometric faces, and a rerun of most of its cases was still worse than predicting none. The calculated gaps of GaN and AlN are 3.15 and 5.61 eV, against a measured 3.43 (Liu et al., MRS Proceedings) and 6.02 (Physical Review B 82, 075208, 2010). So these values are this method's, and aren't known to be a real contact's.", "properties": {}}, "notes": ["with one cell, the barrier is that of the arrangement found, and another search could give a different one", "this face is nonpolar, but the ordered crystal's two sides differ, so the barrier is one side's, and is rough, as the potential's slope in the semiconductor's middle is followed in a straight line to the face", "every interface is clean and at 0 K; the search lets the outer 3 to 4 Å of each crystal mix, which for a reactive metal can take up most or all of the contact, as that may be only 11 Å thick", "the search is short and can miss the lowest arrangement, and the barriers have no image lowering or band bending", "the k-mesh is shifted to leave out the zone's centre, so states at a band's very edge aren't sampled; a negative barrier means that the Fermi level lies in the band, and its size is rough", "VASP supplied the band edges' small steps from the k-mesh to the true extrema, and the spin–orbit shift", "the two mixed elements' chemical potentials differ as the energies of formation of AlN and GaN do, or as nearly as the contact allows", "in choosing the cells, any more or less N than a stoichiometric face has was priced at whichever end of the semiconductor's range of chemical potentials favours it least", "AlGaN₂ is an ordered crystal, which stands for the alloy with equal parts"], "electron_barrier_eV": 1.8, "hole_barrier_eV": 2.39, "hse06_band_gap_eV": 4.18, "interface_energy_J_per_m2": 2.09, "interface_energy_with_no_reservoir_J_per_m2": 2.33, "values_are": "means over the cells", "cells_without_a_result": 0, "barrier_standard_error_eV": 0.27, "barrier_standard_error_is": "from the 0.27 eV by which such a contact's cells usually scatter", "chemical_potentials_against_the_elements_eV": {"Al": -2.6, "Ga": -0.65, "N": -0.65, "Ni": -0.16, "Ge": -0.49}, "cells": [{"contact_face": "(100)", "contact_strains_percent": [2.0, -5.6], "area_angstrom2": 48.1, "formula": "Al27Ga27Ge20N54Ni51", "electron_barrier_eV": 1.8, "hole_barrier_eV": 2.39, "interface_energy_J_per_m2": 2.09, "rough_electron_barrier_at_the_opposite_face_eV": 1.87, "k_mesh": [6, 4, 1], "largest_force_eV_per_angstrom": 0.105, "relaxation_settled": true, "thickest_mixed_layer_angstrom": 0.0, "contact_atoms": 71, "contact_atoms_over_3.6_angstrom_from_the_semiconductors": 56, "structure_from_the_learned_potential": {"lattice_angstrom": [[0.0, 5.098, 0.0], [-9.436, 0.0, 0.0], [3.886, 2.417, 41.382]], "species": ["Ni", "Ni", "Ni", "Ni", "Ni", "Ni", "Ni", "Ni", "Ge", "Ge", "Ge", "Ni", "Ni", "Ni", "Ni", "Ge", "N", "N", "N", "Al", "Al", "Al", "Ga", "Ga", "Ga", "N", "N", "N", "N", "N", "N", "Al", "Al", "Al", "N", "N", "N", "Ga", "Ga", "Ga", "Al", "N", "Al", "N", "Al", "N", "Ga", "N", "Ga", "N", "Ga", "N", "Al", "N", "Al", "N", "Al", "N", "Ga", "N", "Ga", "N", "Ga", "N", "Al", "N", "Al", "N", "Al", "N", "Ga", "N", "Ga", "N", "Ga", "N", "Al", "N", "Al", "N", "Al", "N", "Ga", "N", "Ga", "N", "Ga", "N", "Al", "N", "Al", "N", "Al", "N", "Ga", "N", "Ga", "N", "Ga", "N", "Al", "Al", "Al", "N", "N", "N", "Ga", "Ga", "N", "N", "Ga", "N", "N", "N", "Al", "Al", "N", "Al", "Ga", "N", "Ga", "Ga", "N", "N", "Ni", "Ge", "Ge", "Ni", "Ni", "Ge", "Ge", "Ni", "Ni", "Ni", "Ni", "Ni", "Ni", "Ni", "Ni", "Ge", "Ni", "Ge", "Ni", "Ge", "Ni", "Ge", "Ni", "Ni", "Ni", "Ni", "Ni", "Ni", "Ni", "Ni", "Ni", "Ge", "Ni", "Ge", "Ni", "Ge", "Ni", "Ge", "Ni", "Ni", "Ni", "Ni", "Ni", "Ni", "Ni", "Ni", "Ni", "Ge", "Ni", "Ge", "Ni", "Ge", "Ni", "Ge", "Ni"], "cartesian_positions_angstrom": [[-3.54, 4.432, -15.415], [-5.921, 4.428, -15.412], [-5.913, 1.858, -15.404], [-3.534, 1.86, -15.404], [-8.257, 1.92, -15.281], [-1.201, 4.391, -15.286], [-1.187, 1.949, -15.268], [-8.263, 4.361, -15.271], [-4.723, 3.118, -13.798], [-2.362, 0.669, -13.654], [-7.091, 0.648, -13.655], [-0.01, 0.552, -13.616], [-4.726, 0.533, -13.592], [-6.942, 3.189, -13.348], [-2.506, 3.24, -13.344], [-0.005, 3.04, -13.314], [-6.348, 3.221, -11.392], [-3.091, 3.223, -11.388], [-0.001, 3.237, -11.352], [-9.437, 5.13, -11.266], [-6.284, 5.065, -11.25], [-3.151, 5.065, -11.244], [-4.72, 2.555, -10.562], [-7.857, 2.547, -10.451], [-1.58, 2.548, -10.45], [-4.719, 0.595, -10.43], [-7.858, 0.597, -10.402], [-1.578, 0.598, -10.4], [-4.719, 3.206, -8.693], [-7.87, 3.21, -8.631], [-1.568, 3.21, -8.63], [-4.718, 5.098, -8.596], [-7.863, 5.1, -8.582], [-1.572, 5.1, -8.58], [-6.286, 0.583, -7.713], [-3.151, 0.583, -7.712], [0.0, 0.583, -7.704], [-3.157, 2.551, -7.736], [-6.281, 2.551, -7.736], [-0.0, 2.547, -7.71], [-6.289, 0.008, -5.892], [-6.288, 3.21, -5.916], [-3.146, 0.008, -5.892], [-3.148, 3.21, -5.916], [-9.436, 0.007, -5.886], [-9.436, 3.212, -5.902], [-7.864, 2.55, -4.994], [-7.864, 0.584, -4.994], [-4.718, 2.55, -4.994], [-4.718, 0.584, -4.994], [-1.573, 2.55, -4.994], [-1.573, 0.584, -4.994], [-4.718, 0.012, -3.178], [-4.718, 3.217, -3.178], [-1.573, 0.012, -3.178], [-1.573, 3.217, -3.178], [-7.864, 0.012, -3.178], [-7.864, 3.217, -3.178], [-6.291, 2.55, -2.27], [-6.291, 0.584, -2.27], [-3.145, 2.55, -2.27], [-3.145, 0.584, -2.27], [-9.436, 2.55, -2.27], [-9.436, 0.584, -2.27], [-3.145, 0.012, -0.454], [-3.145, 3.217, -0.454], [-9.436, 0.012, -0.454], [-9.436, 3.217, -0.454], [-6.291, 0.012, -0.454], [-6.291, 3.217, -0.454], [-4.718, 2.55, 0.454], [-4.718, 0.584, 0.454], [-1.573, 2.55, 0.454], [-1.573, 0.584, 0.454], [-7.864, 2.55, 0.454], [-7.864, 0.584, 0.454], [-1.573, 0.012, 2.27], [-1.573, 3.217, 2.27], [-7.864, 0.012, 2.27], [-7.864, 3.217, 2.27], [-4.718, 0.012, 2.27], [-4.718, 3.217, 2.27], [-3.145, 2.55, 3.178], [-3.145, 0.584, 3.178], [-9.436, 2.55, 3.178], [-9.436, 0.584, 3.178], [-6.291, 2.55, 3.178], [-6.291, 0.584, 3.178], [-9.436, 0.012, 4.994], [-9.436, 3.217, 4.994], [-6.291, 0.012, 4.994], [-6.291, 3.217, 4.994], [-3.145, 0.012, 4.994], [-3.145, 3.217, 4.994], [-1.576, 2.551, 5.893], [-1.578, 0.587, 5.914], [-7.864, 2.549, 5.886], [-7.864, 0.588, 5.902], [-4.714, 2.551, 5.892], [-4.714, 0.587, 5.913], [-7.864, 5.109, 7.708], [-4.706, 5.111, 7.726], [-1.584, 5.112, 7.728], [-4.704, 3.218, 7.714], [-7.864, 3.214, 7.708], [-1.586, 3.218, 7.716], [-6.28, 2.543, 8.576], [-0.009, 2.544, 8.581], [-6.286, 0.586, 8.617], [-0.007, 0.586, 8.62], [-3.145, 2.55, 8.627], [-3.146, 0.584, 8.694], [-6.28, 3.223, 10.401], [-0.005, 3.222, 10.408], [-6.303, 5.103, 10.426], [-9.424, 5.103, 10.43], [-3.146, 3.218, 10.456], [-3.147, 5.108, 10.532], [-7.856, 2.497, 11.204], [-7.865, 0.594, 11.271], [-4.733, 2.572, 11.347], [-1.558, 2.576, 11.352], [-1.541, 0.602, 11.391], [-4.755, 0.6, 11.393], [-7.864, 0.462, 13.271], [-5.37, 0.428, 13.329], [-0.981, 0.423, 13.335], [-5.517, 3.03, 13.556], [-0.898, 3.036, 13.577], [-7.925, 3.076, 13.642], [-3.201, 3.015, 13.689], [-9.101, 1.707, 15.218], [-4.388, 1.674, 15.236], [-2.018, 1.667, 15.238], [-4.378, 4.345, 15.253], [-6.738, 1.721, 15.236], [-9.102, 4.344, 15.253], [-6.732, 4.344, 15.257], [-2.024, 4.343, 15.268], [-0.838, 0.472, 17.088], [-0.835, 3.01, 17.039], [-7.916, 3.021, 17.024], [-7.92, 0.487, 17.056], [-5.565, 0.474, 17.088], [-5.559, 3.018, 17.043], [-3.199, 3.012, 17.038], [-3.206, 0.474, 17.064], [-2.022, 1.748, 18.847], [-9.096, 1.75, 18.851], [-9.096, 4.291, 18.844], [-6.741, 4.292, 18.847], [-6.74, 1.752, 18.852], [-4.382, 1.75, 18.852], [-4.381, 4.288, 18.85], [-2.023, 4.287, 18.844], [-0.84, 0.469, 20.633], [-0.842, 3.02, 20.637], [-7.915, 3.02, 20.643], [-7.911, 0.471, 20.644], [-5.559, 0.47, 20.65], [-5.561, 3.02, 20.649], [-3.204, 3.018, 20.645], [-3.207, 0.469, 20.641], [-2.025, 1.742, 22.423], [-9.095, 1.744, 22.424], [-9.095, 4.293, 22.423], [-6.734, 4.289, 22.452], [-6.734, 1.748, 22.452], [-4.386, 1.748, 22.452], [-4.385, 4.288, 22.452], [-2.025, 4.293, 22.423], [-0.841, 0.47, 24.182], [-0.842, 3.02, 24.195], [-7.898, 3.018, 24.225], [-7.907, 0.466, 24.225], [-5.559, 0.474, 24.255], [-5.559, 3.022, 24.304], [-3.22, 3.013, 24.226], [-3.212, 0.465, 24.226]]}, "structure_relaxed_in_r2scan": {"lattice_angstrom": [[0.0, 5.098, 0.0], [-9.436, 0.0, 0.0], [3.884, 2.44, 41.429]], "species": ["Ni", "Ni", "Ni", "Ni", "Ni", "Ni", "Ni", "Ni", "Ge", "Ge", "Ge", "Ni", "Ni", "Ni", "Ni", "Ge", "N", "N", "N", "Al", "Al", "Al", "Ga", "Ga", "Ga", "N", "N", "N", "N", "N", "N", "Al", "Al", "Al", "N", "N", "N", "Ga", "Ga", "Ga", "Al", "N", "Al", "N", "Al", "N", "Ga", "N", "Ga", "N", "Ga", "N", "Al", "N", "Al", "N", "Al", "N", "Ga", "N", "Ga", "N", "Ga", "N", "Al", "N", "Al", "N", "Al", "N", "Ga", "N", "Ga", "N", "Ga", "N", "Al", "N", "Al", "N", "Al", "N", "Ga", "N", "Ga", "N", "Ga", "N", "Al", "N", "Al", "N", "Al", "N", "Ga", "N", "Ga", "N", "Ga", "N", "Al", "Al", "Al", "N", "N", "N", "Ga", "Ga", "N", "N", "Ga", "N", "N", "N", "Al", "Al", "N", "Al", "Ga", "N", "Ga", "Ga", "N", "N", "Ni", "Ge", "Ge", "Ni", "Ni", "Ge", "Ge", "Ni", "Ni", "Ni", "Ni", "Ni", "Ni", "Ni", "Ni", "Ge", "Ni", "Ge", "Ni", "Ge", "Ni", "Ge", "Ni", "Ni", "Ni", "Ni", "Ni", "Ni", "Ni", "Ni", "Ni", "Ge", "Ni", "Ge", "Ni", "Ge", "Ni", "Ge", "Ni", "Ni", "Ni", "Ni", "Ni", "Ni", "Ni", "Ni", "Ni", "Ge", "Ni", "Ge", "Ni", "Ge", "Ni", "Ge", "Ni"], "cartesian_positions_angstrom": [[-3.53, 4.413, -15.434], [-5.917, 4.414, -15.434], [-5.91, 1.849, -15.424], [-3.534, 1.848, -15.424], [-8.257, 1.893, -15.328], [-1.187, 4.345, -15.293], [-1.184, 1.899, -15.325], [-8.26, 4.338, -15.29], [-4.722, 3.132, -13.827], [-2.348, 0.62, -13.667], [-7.097, 0.617, -13.666], [-0.004, 0.575, -13.632], [-4.723, 0.546, -13.624], [-6.934, 3.12, -13.372], [-2.509, 3.124, -13.372], [-0.003, 3.048, -13.311], [-6.342, 3.234, -11.395], [-3.096, 3.234, -11.395], [-0.001, 3.258, -11.337], [-9.437, 5.155, -11.29], [-6.281, 5.08, -11.252], [-3.157, 5.08, -11.252], [-4.719, 2.568, -10.559], [-7.857, 2.561, -10.458], [-1.581, 2.561, -10.458], [-4.719, 0.609, -10.409], [-7.855, 0.61, -10.394], [-1.583, 0.61, -10.394], [-4.719, 3.213, -8.686], [-7.868, 3.218, -8.627], [-1.57, 3.218, -8.627], [-4.719, 5.107, -8.595], [-7.864, 5.109, -8.589], [-1.573, 5.109, -8.589], [-6.288, 0.588, -7.704], [-3.15, 0.588, -7.704], [-0.0, 0.59, -7.7], [-3.156, 2.553, -7.738], [-6.282, 2.553, -7.738], [-0.001, 2.552, -7.716], [-6.29, 0.008, -5.893], [-6.288, 3.211, -5.914], [-3.146, 0.008, -5.893], [-3.148, 3.211, -5.914], [-9.436, 0.008, -5.89], [-9.436, 3.213, -5.9], [-7.864, 2.55, -4.994], [-7.864, 0.584, -4.994], [-4.718, 2.55, -4.994], [-4.718, 0.584, -4.994], [-1.573, 2.55, -4.994], [-1.573, 0.584, -4.994], [-4.718, 0.012, -3.178], [-4.718, 3.217, -3.178], [-1.573, 0.012, -3.178], [-1.573, 3.217, -3.178], [-7.864, 0.012, -3.178], [-7.864, 3.217, -3.178], [-6.291, 2.55, -2.27], [-6.291, 0.584, -2.27], [-3.145, 2.55, -2.27], [-3.145, 0.584, -2.27], [-9.436, 2.55, -2.27], [-9.436, 0.584, -2.27], [-3.145, 0.012, -0.454], [-3.145, 3.217, -0.454], [-9.436, 0.012, -0.454], [-9.436, 3.217, -0.454], [-6.291, 0.012, -0.454], [-6.291, 3.217, -0.454], [-4.718, 2.55, 0.454], [-4.718, 0.584, 0.454], [-1.573, 2.55, 0.454], [-1.573, 0.584, 0.454], [-7.864, 2.55, 0.454], [-7.864, 0.584, 0.454], [-1.573, 0.012, 2.27], [-1.573, 3.217, 2.27], [-7.864, 0.012, 2.27], [-7.864, 3.217, 2.27], [-4.718, 0.012, 2.27], [-4.718, 3.217, 2.27], [-3.145, 2.55, 3.178], [-3.145, 0.584, 3.178], [-9.436, 2.55, 3.178], [-9.436, 0.584, 3.178], [-6.291, 2.55, 3.178], [-6.291, 0.584, 3.178], [-9.436, 0.012, 4.994], [-9.436, 3.217, 4.994], [-6.291, 0.012, 4.994], [-6.291, 3.217, 4.994], [-3.145, 0.012, 4.994], [-3.145, 3.217, 4.994], [-1.577, 2.55, 5.896], [-1.578, 0.587, 5.91], [-7.864, 2.548, 5.887], [-7.864, 0.588, 5.897], [-4.714, 2.55, 5.895], [-4.714, 0.587, 5.909], [-7.866, 5.108, 7.708], [-4.707, 5.109, 7.728], [-1.587, 5.109, 7.729], [-4.704, 3.215, 7.711], [-7.865, 3.214, 7.7], [-1.589, 3.215, 7.713], [-6.283, 2.544, 8.579], [-0.01, 2.544, 8.583], [-6.286, 0.588, 8.608], [-0.009, 0.588, 8.609], [-3.147, 2.548, 8.639], [-3.148, 0.585, 8.688], [-6.288, 3.227, 10.384], [-0.003, 3.227, 10.388], [-6.305, 5.107, 10.425], [-9.43, 5.107, 10.428], [-3.148, 3.222, 10.458], [-3.15, 5.111, 10.537], [-7.861, 2.505, 11.213], [-7.868, 0.601, 11.25], [-4.743, 2.584, 11.365], [-1.552, 2.589, 11.369], [-1.539, 0.608, 11.383], [-4.764, 0.606, 11.385], [-7.877, 0.473, 13.255], [-5.378, 0.428, 13.335], [-0.969, 0.424, 13.338], [-5.504, 3.029, 13.561], [-0.893, 3.036, 13.579], [-7.918, 3.083, 13.646], [-3.194, 3.017, 13.7], [-9.094, 1.704, 15.215], [-4.385, 1.673, 15.245], [-2.006, 1.666, 15.247], [-4.377, 4.343, 15.267], [-6.729, 1.71, 15.224], [-9.098, 4.345, 15.251], [-6.723, 4.345, 15.25], [-2.013, 4.342, 15.28], [-0.835, 0.474, 17.092], [-0.826, 3.009, 17.048], [-7.911, 3.017, 17.015], [-7.913, 0.485, 17.051], [-5.557, 0.474, 17.093], [-5.559, 3.015, 17.047], [-3.194, 3.009, 17.029], [-3.2, 0.477, 17.084], [-2.017, 1.752, 18.86], [-9.088, 1.75, 18.859], [-9.087, 4.292, 18.85], [-6.738, 4.291, 18.851], [-6.738, 1.753, 18.859], [-4.378, 1.755, 18.863], [-4.377, 4.286, 18.856], [-2.018, 4.287, 18.852], [-0.836, 0.471, 20.644], [-0.836, 3.024, 20.646], [-7.912, 3.022, 20.658], [-7.906, 0.469, 20.658], [-5.557, 0.47, 20.653], [-5.559, 3.023, 20.663], [-3.2, 3.02, 20.658], [-3.204, 0.469, 20.65], [-2.021, 1.748, 22.435], [-9.091, 1.749, 22.438], [-9.09, 4.296, 22.44], [-6.73, 4.291, 22.472], [-6.73, 1.746, 22.467], [-4.382, 1.746, 22.463], [-4.382, 4.291, 22.468], [-2.022, 4.296, 22.436], [-0.838, 0.475, 24.206], [-0.839, 3.027, 24.211], [-7.895, 3.018, 24.255], [-7.908, 0.473, 24.244], [-5.557, 0.473, 24.284], [-5.555, 3.007, 24.319], [-3.217, 3.017, 24.254], [-3.205, 0.473, 24.24]]}}], "notes_on_the_results": {"notes": ["the search could add or remove atoms at the chemical potentials given, as if from a reservoir, and the interface energy includes what that gained; had the two crystals been their only source, with pure elements left over or the alloy's proportions shifted, the same cells would give 2.33 J/m², or less if those elements reacted in turn"]}, "run_times": ["structure search with the learned potential PET-MAD (179 atoms): 1,245 s on 16 vCPUs (AMD EPYC).", "r²SCAN relaxation in our DFT code (179 atoms): 424 s on 16 vCPUs (Intel Xeon).", "r²SCAN single point in our DFT code (179 atoms): 4,596 s on 16 vCPUs (Intel Xeon)."]}